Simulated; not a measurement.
{"formula": "Nb3Fe8In", "space_group": "P3m1", "property": "magnetic ground state among collinear orders", "method": {"name": "r²SCAN", "program": "dft", "known_error": "On metals of V to Ni other than oxides and halides in our tests, it told rightly whether a magnet has a net moment or is an antiferromagnet in 82 of 96, made strong magnets' net moments 14% too large on average, and gave moments to 13 of 22 that have no magnetic order. Its competing phases and elements may have used any of our builds. Put on one zero, their energies agreed within 0.13 meV per atom in nine of ten, but about one magnetic run in fifty ended in another state."}, "notes": ["The moments are spins alone, and a site's is that within a sphere whose radius is about 0.4 of its atom's shortest bond.", "A label such as Nb1 counts that element's sites, in the structure's order.", "The polarisation is averaged over about 0.1 eV.", "Moments that are too large can reverse the polarisation's sign, as they do in iron.", "r²SCAN puts the magnetic metals Cr, Fe and Co too low in energy beside many of their compounds, so one that has been made can seem unstable, most of all where that element is among its competing phases.", "In our tests r²SCAN made most magnetic metals' net moments too large, a few by over half. A weak moment can be several times too large, and even a large one may not be real."], "caution": "Some of these results are doubtful; see the notes after them.", "structure": {"cell": {"a": 4.903, "c": 7.975}, "sites": [["Nb", "1a", 0, 0, 0], ["Nb", "1a", 0, 0, 0.3797], ["Nb", "1b", "1/3", "2/3", 0.4935], ["Fe", "1c", "2/3", "1/3", 0.4366], ["Fe", "1c", "2/3", "1/3", 0.9362], ["Fe", "3d", 0.498, 0.502, 0.19], ["Fe", "3d", 0.8347, 0.1653, 0.6838], ["In", "1b", "1/3", "2/3", 0.8741]], "relaxed_in": "r²SCAN", "starting_structure": "a calculated one from the Alexandria database"}, "values": {"magnetic_order": "ferrimagnetic", "kind_of_order_is_decided_in_this_method": true, "net_moment_μB_per_formula_unit": 16.77, "magnetisation_T": 1.18, "site_moments_μB": {"Nb1": -0.86, "Nb2": -0.34, "Nb3": -0.53, "Fe1": 2.53, "Fe2": 2.57, "Fe3": 2.51, "Fe4": 2.52, "In": -0.07}, "spin_polarisation_at_fermi_level_percent": 13, "list_of_orders": [{"order": "parallel spins on Fe1, Fe2, Fe3 and Fe4 with Nb1 and Nb3 opposed", "energy_meV_per_magnetic_atom": 0}, {"order": "spins opposed in all of the Fe1–Fe3 pairs at 2.43 Å, none of the Fe1–Fe4 pairs at 2.43 Å, none of the Fe2–Fe4 pairs at 2.47 Å and none of the Fe2–Fe3 pairs at 2.48 Å", "energy_meV_per_magnetic_atom": 11.1}, {"order": "spins opposed in none of the Fe1–Fe3 pairs at 2.43 Å, all of the Fe1–Fe4 pairs at 2.43 Å, none of the Fe2–Fe4 pairs at 2.47 Å and none of the Fe2–Fe3 pairs at 2.48 Å", "energy_meV_per_magnetic_atom": 34}]}, "ground_state": {"method": "r²SCAN", "program": "dft", "energy_above_hull_meV_per_atom": 25}, "notes_on_the_results": {"notes": ["By their coarse meshes of k-points, the list's energies can be several meV off.", "This is the lowest state found from 19 collinear starts. The list's distances and energies, per Fe, are from rougher runs with fewer k-points, on the structure relaxed from parallel spins. With the two compared states relaxed and with the full k-points, the best other state whose large spins aren't parallel lies 7.3 meV per Fe higher. The list leaves out further states, from +36 up."]}}